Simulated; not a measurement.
{"formula": "Y2Pt3AgSi4", "space_group": "P-4m2", "property": "Bader charges", "method": {"name": "r²SCAN, with Bader's analysis of the density", "program": "our DFT code", "known_error": "In our tests on over 100 crystals, our DFT code's and VASP's mean charges of an element differed by 0.01 e in the median, and by about 0.3 e at most, in perchlorates, where our DFT code's match a calculation with all the electrons."}, "notes": ["Sites are numbered by element in the order of the structure's list, and are given only where an element's atoms differ by 0.05 e or more.", "A Bader charge is not an oxidation state: in a salt it's usually smaller, and in an alloy it also counts how the atoms share the space.", "Our own script averages the atoms' charges, and gives any maximum of the density on a bond between two like atoms of a non-metal or metalloid to those atoms.", "Electrons between the atoms, as in an electride, count as an atom's unless the density has a maximum there.", "The values leave out spin–orbit coupling."], "structure": {"cell": {"a": 4.186, "c": 9.958}, "sites": [["Y", "2g", 0, 0.5, 0.2541], ["Pt", "1a", 0, 0, 0], ["Pt", "2g", 0, 0.5, 0.6208], ["Ag", "1b", 0.5, 0.5, 0], ["Si", "1c", 0.5, 0.5, 0.5], ["Si", "1d", 0, 0, 0.5], ["Si", "2g", 0, 0.5, 0.8595]], "relaxed_in": "r²SCAN", "starting_structure": "a calculated one from the Alexandria database"}, "values": {"mean_charges_e": {"Y": 1.8, "Pt": -2.08, "Ag": -0.41, "Si": 0.76}, "charges_of_unlike_sites_e": {"Pt1": -1.39, "Pt2": -2.42, "Si1": 1.13, "Si2": 1.1, "Si3": 0.4}, "mean_basin_volumes_Å3": {"Y": 15.1, "Pt": 25.0, "Ag": 18.1, "Si": 12.8}}, "ground_state": {"method": "r²SCAN", "program": "our DFT code", "energy_above_hull_meV_per_atom": 17, "magnetic_order": "none"}, "run_times": {"this_property": ["Our DFT code, r²SCAN single point with Bader charges (10 atoms, 486 k-points): 38 s on 4 vCPUs (AMD EPYC)."]}}